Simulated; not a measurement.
{"formula": "C20H22F4I2N4O2", "space_group": "P-1", "property": "Bader charges", "method": {"name": "r²SCAN+rVV10, with Bader's analysis of the density", "program": "our DFT code", "known_error": "In our tests on over 100 crystals, our DFT code's and VASP's mean charges of an element differed by 0.01 e in the median, and by about 0.3 e at most, in perchlorates, where our DFT code's match a calculation with all the electrons."}, "notes": ["Sites are numbered by element in the order of the structure's list, and are given only where an element's atoms differ by 0.05 e or more.", "A Bader charge is not an oxidation state: in a salt it's usually smaller, and in an alloy it also counts how the atoms share the space.", "Our own script averages the atoms' charges, and gives any maximum of the density on a bond between two like atoms of a non-metal or metalloid to those atoms.", "The values leave out spin–orbit coupling.", "The remaining notes are on the crystal's structure and ground state.", "In a crystal of molecules, the gap in r²SCAN+rVV10 was typically 35 to 45% narrower than by G₀W₀ in our tests.", "With spin–orbit coupling a gap in r²SCAN+rVV10 is usually too narrow, so it needn't be nearer the real one than the gap without."], "values": {"mean_charges_e": {"C": 0.42, "H": 0.08, "O": -1.26, "N": -1.31, "I": 0.17, "F": -0.68}, "charges_of_unlike_sites_e": {"C1": 1.16, "C2": 0.38, "C3": 1.52, "C4": 0.03, "C5": -0.01, "C6": 0.57, "C7": -0.04, "C8": 0.55, "C9": 0.03, "C10": -0.02, "H1": 0.01, "H2": 0.5, "H3": 0.01, "H4": 0.08, "H5": 0.06, "H6": 0.03, "H7": 0.1, "H8": 0.0, "H9": 0.01, "H10": 0.08, "H11": -0.01}, "mean_basin_volumes_Å3": {"C": 8.4, "H": 6.0, "O": 16.8, "N": 14.5, "I": 45.0, "F": 15.0}}, "structure": {"cell": {"a": 4.865, "b": 5.023, "c": 22.332, "alpha": 95.37, "beta": 92.71, "gamma": 91.36}, "sites": [["C", "2i", 0.0485, 0.4223, 0.0264], ["C", "2i", 0.1306, 0.6895, 0.586], ["C", "2i", 0.1858, 0.4338, 0.3397], ["C", "2i", 0.2596, 0.939, 0.5646], ["C", "2i", 0.2782, 0.5528, 0.7754], ["C", "2i", 0.3057, 0.1134, 0.251], ["C", "2i", 0.3591, 0.3486, 0.2885], ["C", "2i", 0.3482, 0.7905, 0.8103], ["C", "2i", 0.4405, 0.8747, 0.5118], ["C", "2i", 0.428, 0.4814, 0.7256], ["H", "2i", 0.0152, 0.5729, 0.5487], ["H", "2i", 0.0968, 0.0459, 0.3561], ["H", "2i", 0.0963, 0.0723, 0.5519], ["H", "2i", 0.1129, 0.4259, 0.7886], ["H", "2i", 0.1385, 0.9766, 0.2594], ["H", "2i", 0.2885, 0.5572, 0.6019], ["H", "2i", 0.239, 0.8511, 0.8505], ["H", "2i", 0.3225, 0.7572, 0.4749], ["H", "2i", 0.3823, 0.0491, 0.6018], ["H", "2i", 0.3839, 0.2959, 0.6976], ["H", "2i", 0.3912, 0.2514, 0.4746], ["O", "2i", 0.1636, 0.6746, 0.3566], ["N", "2i", 0.0528, 0.242, 0.3657], ["N", "2i", 0.4477, 0.0454, 0.2026], ["I", "2i", 0.2254, 0.6892, 0.1026], ["F", "2i", 0.1673, 0.7158, 0.9553], ["F", "2i", 0.2386, 0.2486, 0.0078]], "relaxed_in": "r²SCAN+rVV10", "starting_structure": "a measured one from the Crystallography Open Database"}, "ground_state": {"method": "r²SCAN+rVV10", "program": "our DFT code", "energy_above_hull_meV_per_atom": 289, "magnetic_order": "none"}, "run_times": {"this_property": ["Our DFT code, r²SCAN+rVV10 single point with Bader charges (54 atoms, 80 k-points): 37 s on 16 vCPUs (Intel Xeon)."]}}